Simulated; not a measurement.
{"formula": "Mg2FeO4", "space_group": "Fd-3m", "property": "band gap", "method": {"name": "HSE06, without phonons or spin–orbit coupling", "program": "dft", "known_error": "In our tests HSE06 and r²SCAN disagreed on which magnets are half-metals, as on Co₂MnSi and Co₂FeSi, and we have no test of one spin's gap against measurement."}, "notes": ["HSE06 exaggerates a metal's splitting of the spins, and can make a half-metal of one that really has no such gap, or no moments.", "The calculation keeps the crystal's symmetry, so it could miss a gap that needs orbitals or charges to order, or atoms to pair.", "The remaining notes are on the crystal's structure and ground state.", "r²SCAN+U can choose the wrong magnetic order, or give one to a crystal that really has none."], "caution": "The crystal's structure or ground state is in some doubt; see the notes after the results.", "structure": {"origin_choice": 2, "cell": {"a": 8.358}, "sites": [["Mg", "16c", 0, 0, 0], ["Fe", "8b", 0.375, 0.375, 0.375], ["O", "32e", 0.247, 0.247, 0.247]], "relaxed_in": "r²SCAN+U (U = 2.5 eV on Fe)", "starting_structure": "a calculated one from the Alexandria database"}, "values": {"band_gap_eV": 0.0, "gap_of_one_spin_eV": 4.75, "sizes_of_the_largest_moments_within_atomic_spheres_μB": {"Fe": 3.56}}, "ground_state": {"method": "r²SCAN+U", "program": "dft", "energy_above_hull_meV_per_atom": 147, "band_gap_eV": 0.0, "magnetic_order": "ferromagnetic"}, "notes_on_the_results": {"notes": ["It is a half-metal in HSE06: the minority spin has a gap of 4.75 eV, with the Fermi level about 1.0 eV above the gap's lower edge.", "In r²SCAN+U it is a half-metal too.", "The remaining notes are on the crystal's structure and ground state.", "Another structure of this formula, one from Alexandria in space group Cmmm, lies 83 meV per atom below the crystal.", "The Fe ions lie on a symmetry axis and, by a rough count from the net moment, may have their d level partly filled. Uniform strains that split it led to no clearly lower state, but no run started from a Jahn–Teller distortion that alternates from ion to ion. So r²SCAN+U could have missed a gap that needs such a distortion, or an order of the orbitals or charges.", "The crystal comes out as a metal with its U, which suits insulators: a U favours moments, and an order of charges or orbitals that would open a gap can be missed."]}, "run_times": {"this_property": ["HSE06 single point with band energies, 2 runs (14 atoms, 5×5×5 k-mesh, bands at 8 k-points, spin-polarised): 44 to 56 s each on 16 vCPUs.", "PBEsol+U single point, 2 runs (14 atoms, 16 k-points, spin-polarised): 6 to 9 s each on 4 vCPUs (Intel Xeon).", "PBEsol+U search for the lowest filling of the orbitals (14 atoms, 16 k-points, spin-polarised, light settings): 20 s on 4 vCPUs (Intel Xeon).", "Together these used 29 vCPU-minutes."]}}